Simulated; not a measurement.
{"formula": "NaTl2AsO4", "space_group": "P2_1/m", "property": "electric field gradients and quadrupole couplings", "method": {"name": "r²SCAN", "program": "dft", "known_error": "In our tests on 74 crystals, 83 quadrupole couplings of various elements lay typically 10% from the measured ones, and within 25% four times in five, though small ones can be far off."}, "notes": ["The gradients are for atoms at rest. Vzz is the tensor's principal value of largest size. A coupling is the size of eQVzz/h, for the isotope's tabulated quadrupole moment Q (Stone, IAEA, INDC(NDS)-0833, 2021). A site's number counts its element's sites in the structure's order.", "Spin–orbit coupling is left out, which can move the gradients at and beside Tl. In our tests it moved some heavy elements' by next to nothing, and Bi's in Bi₂Se₃ by over half.", "We haven't compared a gradient at Tl1 and Tl2 with measurement, so the known error doesn't cover it.", "The remaining notes are on the crystal's structure and ground state.", "The gap in r²SCAN is typically 20 to 30% too narrow, by our tests.", "With spin–orbit coupling a gap in r²SCAN is usually too narrow, so it needn't be nearer the real one than the gap without."], "caution": "Some of these results are doubtful; see the notes after them.", "structure": {"cell": {"a": 6.201, "b": 5.9, "c": 7.732, "beta": 100.94}, "sites": [["Na", "2e", 0.1101, 0.25, 0.4556], ["Tl", "2e", 0.1713, 0.25, 0.9472], ["Tl", "2e", 0.6257, 0.25, 0.6894], ["As", "2e", 0.6428, 0.25, 0.2428], ["O", "2e", 0.4014, 0.25, 0.3158], ["O", "2e", 0.5913, 0.25, 0.0201], ["O", "4f", 0.2087, 0.5178, 0.677]], "relaxed_in": "r²SCAN", "starting_structure": "a calculated one from the Open Quantum Materials Database"}, "values": {"sites": {"Na": {"Vzz_1e21_V_per_m2": 0.4, "asymmetry": 0.98, "isotope": "23Na", "quadrupole_coupling_size_MHz": 1.02, "highest_NQR_line_MHz": 0.584}, "Tl1": {"Vzz_1e21_V_per_m2": 11.9, "asymmetry": 0.97}, "Tl2": {"Vzz_1e21_V_per_m2": 6.05, "asymmetry": 0.65}, "As": {"Vzz_1e21_V_per_m2": -1.29, "asymmetry": 0.3, "Vzz_axis": "at 16° to its shortest bond (to O)", "isotope": "75As", "quadrupole_coupling_size_MHz": 9.72, "highest_NQR_line_MHz": 4.94}, "O1": {"Vzz_1e21_V_per_m2": 11.4, "asymmetry": 0.05, "isotope": "17O", "quadrupole_coupling_size_MHz": 7.05, "highest_NQR_line_MHz": 2.11}, "O2": {"Vzz_1e21_V_per_m2": 12.8, "asymmetry": 0.26, "isotope": "17O", "quadrupole_coupling_size_MHz": 7.94, "highest_NQR_line_MHz": 2.35}, "O3": {"Vzz_1e21_V_per_m2": 11.2, "asymmetry": 0.07, "isotope": "17O", "quadrupole_coupling_size_MHz": 6.96, "highest_NQR_line_MHz": 2.09}}}, "ground_state": {"method": "r²SCAN", "program": "dft", "energy_above_hull_meV_per_atom": 19, "magnetic_order": "none"}, "notes_on_the_results": {"notes": ["By Löwdin's projections, As's p orbital along the axis of Vzz holds 0.69 electrons, and the two across it 0.68 each on average. These counts move charge from anions to cations, so they compare only between sites with like neighbours, and to about 0.03 electron. In our tests an imbalance of under 0.2 electron followed the gradient poorly.", "Where the asymmetry is near 1, Vzz's sign and axis say little.", "The remaining notes are on the crystal's structure and ground state.", "The crystal's relaxation moved far from the starting structure."]}, "run_times": {"this_property": ["r²SCAN single point with electric field gradients (16 atoms, 150 k-points): 13 s on 16 vCPUs (Intel Xeon).", "r²SCAN single point (16 atoms, 150 k-points): 13 s on 16 vCPUs (Intel Xeon).", "Together these used 6.9 vCPU-minutes."]}}